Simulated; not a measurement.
{"what": "The passage of one Hf atom through monolayer 1H-MoSe₂ with a vacancy of one Mo and all its six Se neighbours.", "series": ["Metals through monolayer 1H-MoSe₂ with a vacancy of one Mo and all its six Se neighbours (the metal changes)", "Hf through openings in monolayer 1H-MoSe₂ (the opening changes)"], "method": "Plane-wave PAW DFT in our DFT code, with a smooth cutoff about 450 eV, Gaussian smearing of 0.01 eV, a dipole correction and a search for lower electronic states at each minimum and top. Structures, and every value that names no other method, are from r²SCAN+rVV10 on Γ alone, at its own lattice constant. The values of HSE06+rVV10, rev-vdW-DF2, RPBE are single points at those structures, and not their own minima or saddles. HSE06's rVV10 has our DFT code's own fitted damping. RPBE has no dispersion. Each value under energies includes the change that r²SCAN+rVV10 gave on a Γ-centred 3×3 k-mesh. The periodic cell is neutral, with one guest, and the sheet free-standing, with no substrate, metal film or field. Energies are static, with no zero-point or thermal terms, and with collinear spin and no spin–orbit coupling.", "search": "The learned potential PET-MAD-S 1.6 proposed the structures: it dropped the atom on up to ten spots of each face (or of one, where they're alike) and put it at 16 random places in the sheet, all within 3.9 Å of the defect's middle. The minima and tops given here were then relaxed in r²SCAN+rVV10, with every atom free and the cell fixed, the tops by a climbing elastic band. The atom was also dropped into the widest channel, and straight over the potential's best landing, in r²SCAN+rVV10 itself. The path is the lowest over all those hops, which may be joined through copies by symmetry. Hops that looked far lower than the highest weren't climbed. No path was tried on which the atom stays behind in place of one of the sheet's, so a lower route may exist.", "lab_check": "The barriers are unchecked, as we found no measured one for a metal's passage through a known opening. Against related measurements, mostly on supported sheets or bulk crystals, r²SCAN+rVV10 missed two of our marks. Taking a top under the free atom's energy plus 0.3 eV as passable, it gave 4 of 5 reported outcomes (3 of them inferred with DFT's help), but not the only one that was blocked, Au at bilayer silica. For K on graphene it gave a binding 46% (0.46 eV) stronger, and a height just over 7% lower, than those on graphite, against marks of 25% and 7%. It met our marks on 6 bond lengths in graphene's holes (1.2% off on average; 4 are EXAFS fits of N-doped carbon powders) and on adatoms' sites and magnetism (5 of 6 right, but not Co's site).", "known_errors": "The search can miss a lower path or minimum. A second one, with other random starts and twice the effort, moved 5 of 58 random cases' barriers by over 0.1 eV: one down by 0.4 eV (53%), and four up by 8 to 14%. Another learned potential led DFT to a barrier over 0.1 eV lower in 2 of 27 (by 4 to 5%), and to such a deeper minimum in 1 of 28 (by 7% of its binding). Cells about twice as large moved 10 barriers by 0.05 eV on average (1.5% of their mean, but 45% of the smallest), and their binding energies by up to 7%, though the cases that depend most on the k-mesh weren't among them. In 4 cases VASP, on the same structures, differed by up to 0.02 eV in the barrier (at most 8%) and up to 0.13 eV in the binding energy (29% of that one).", "definitions": "A minimum counts if the guest has pulled none of the sheet's atoms from its place and lies within 4.7 Å of the defect's axis, or else only where no other was found. A landing is the lowest such one that an atom dropped from that side relaxed into, which can lie within the sheet, or at which the proposed paths stopped at over 2.2 Å from the middle on that side, if the way from there has the same top. A barrier is the path's top over that landing, so it leaves out the energy to get away again afterwards. The binding energy is the free atom's and the empty sheet's, less that of the deepest minimum that counts, which needn't lie on the path. A height is over the sheet's middle plane, as that lies about the atom. The solid metal is hcp Hf.", "empty_sheet": {"cell": "Mo26Se48", "unstrained_lattice_constant_A": 3.304, "faces_are_alike": true, "widest_straight_channel_radius_to_the_nuclei_A": 3.23, "cell_moment_muB": {"r²SCAN+rVV10": 4.0, "HSE06+rVV10": 4.0, "rev-vdW-DF2": 0.01, "RPBE": 4.0}, "highest_filled_and_lowest_empty_level_from_the_upper_vacuum_eV": {"r²SCAN+rVV10": [-5.34, -5.01], "HSE06+rVV10": [-5.64, -4.82]}, "about": "This is the lowest form that was found from starts near the plain cut. One whose atoms have hopped to other sites could be lower.", "largest_move_as_the_opening_relaxed_A": 0.41}, "free_atom_moment_muB": {"r²SCAN+rVV10": 2.0, "HSE06+rVV10": 2.0, "rev-vdW-DF2": 2.0, "RPBE": 2.0}, "outcome": "A trap lies on the path, out of which the atom has to climb about 0.4 eV in r²SCAN+rVV10, more than the barrier from above. A negative barrier means that those single points put the top's structure under the landing's, so that they show no barrier at that structure. In r²SCAN+rVV10 the opening holds the atom 7.0 eV more tightly than the perfect sheet does, so getting away costs more than passing. In its deepest minimum the guest has opened a bond of the sheet, and pushed one Se 1.7 Å from its site. That minimum still counts, as each atom keeps at least half of its bonds.", "energies": {"barrier_from_above_eV": {"r²SCAN+rVV10": 0.15, "HSE06+rVV10": -0.08, "rev-vdW-DF2": 0.21, "RPBE": 0.29}, "binding_energy_eV": {"r²SCAN+rVV10": 9.31, "HSE06+rVV10": 9.17, "rev-vdW-DF2": 9.02, "RPBE": 8.57}, "top_over_the_free_atom_eV": {"r²SCAN+rVV10": -8.92, "HSE06+rVV10": -8.57, "rev-vdW-DF2": -8.58, "RPBE": -8.13}, "top_over_the_deepest_minimum_eV": {"r²SCAN+rVV10": 0.4, "HSE06+rVV10": 0.6, "rev-vdW-DF2": 0.45, "RPBE": 0.44}, "deepest_minimum_over_the_solid_metal_eV": {"r²SCAN+rVV10": -2.62}, "top_over_the_solid_metal_eV": {"r²SCAN+rVV10": -2.23}, "deepest_minimum_over_an_adatom_on_the_perfect_sheet_eV": {"r²SCAN+rVV10": -6.99, "HSE06+rVV10": -6.96, "rev-vdW-DF2": -6.92, "RPBE": -7.1}, "top_over_an_adatom_on_the_perfect_sheet_eV": {"r²SCAN+rVV10": -6.6, "HSE06+rVV10": -6.36, "rev-vdW-DF2": -6.47, "RPBE": -6.66}}, "agreement": {"barrier_from_above": "The 4 functionals span 0.37 eV (247% of r²SCAN+rVV10's value), and differ in sign.", "binding_energy": "The 4 functionals span 0.74 eV (8% of r²SCAN+rVV10's value), and agree on the sign.", "top_over_the_free_atom": "The 4 functionals span 0.79 eV (9% of r²SCAN+rVV10's value), and agree on the sign."}, "landing_from_above": {"height_A": 0.79, "nearest_neighbours_A": {"Se": [2.68, 2.68, 2.68], "Mo": [3.06, 3.06, 3.07, 3.07, 3.07, 3.07]}, "guest_hirshfeld_moment_muB": 0.02, "guest_bader_charge_e": 1.65, "sheet_bonds_opened": ["Mo–Se from 2.65 to 3.75 Å", "Mo–Se from 2.65 to 3.76 Å", "Mo–Se from 2.65 to 3.76 Å"], "largest_move_of_a_sheet_atom_A": 1.05, "cell_moment_muB": {"r²SCAN+rVV10": 2.0, "HSE06+rVV10": 2.0, "rev-vdW-DF2": 2.0, "RPBE": 2.0}, "highest_filled_and_lowest_empty_level_from_the_upper_vacuum_eV": {"r²SCAN+rVV10": [-5.46, -5.22], "HSE06+rVV10": [-5.63, -5.24]}}, "deepest_minimum": {"height_A": -0.0, "nearest_neighbours_A": {"Se": [2.61, 2.61, 2.88, 2.88], "Mo": [2.94, 2.96, 2.97, 3.29, 3.35]}, "guest_hirshfeld_moment_muB": 0.01, "guest_bader_charge_e": 1.73, "sheet_bonds_opened": ["Mo–Se from 2.65 to 4.39 Å", "Mo–Se from 2.65 to 4.39 Å"], "largest_move_of_a_sheet_atom_A": 1.71, "cell_moment_muB": {"r²SCAN+rVV10": 2.0, "HSE06+rVV10": 0.0, "rev-vdW-DF2": 2.0, "RPBE": 2.0}, "highest_filled_and_lowest_empty_level_from_the_upper_vacuum_eV": {"r²SCAN+rVV10": [-5.49, -5.23], "HSE06+rVV10": [-5.76, -5.15]}}, "top_of_the_path": {"height_A": 0.72, "nearest_neighbours_A": {"Se": [2.63, 2.63, 2.63], "Mo": [3.19, 3.19, 3.19, 3.19, 3.19, 3.19]}, "guest_hirshfeld_moment_muB": 0.01, "guest_bader_charge_e": 1.71, "sheet_bonds_opened": ["Mo–Se from 2.65 to 3.71 Å", "Mo–Se from 2.65 to 3.72 Å", "Mo–Se from 2.65 to 3.72 Å"], "largest_move_of_a_sheet_atom_A": 1.07, "cell_moment_muB": {"r²SCAN+rVV10": 2.0, "HSE06+rVV10": 2.0, "rev-vdW-DF2": 2.0, "RPBE": 2.0}, "highest_filled_and_lowest_empty_level_from_the_upper_vacuum_eV": {"r²SCAN+rVV10": [-5.48, -5.2], "HSE06+rVV10": [-5.63, -5.23]}, "energy_of_bending_the_sheet_alone_eV": 1.84}, "path": {"about": "From above to below, in r²SCAN+rVV10, without the finer mesh. Energies count from the landing from above, and the images' include the smearing's entropy.", "steps": [{"minimum_eV": 0.0, "height_A": 0.79, "nearest_neighbours_A": {"Se": [2.68, 2.68, 2.68], "Mo": [3.06, 3.06, 3.07, 3.07, 3.07, 3.07]}}, {"hop": "climbed", "top_eV": 0.18, "images_height_A": [0.79, 0.72, 0.1, 0.11, -0.0], "images_eV": [0.0, 0.18, 0.09, -0.21, -0.23], "images_cell_moment_muB": [2.0, 2.0, 2.0, 2.0, 2.0]}, {"minimum_eV": -0.23, "height_A": -0.0, "nearest_neighbours_A": {"Se": [2.61, 2.61, 2.88, 2.88], "Mo": [2.94, 2.96, 2.97, 3.29, 3.35]}}, {"hop": "a copy of another by symmetry", "top_eV": 0.18, "images_height_A": [0.0, -0.11, -0.1, -0.72, -0.79], "images_eV": [-0.23, -0.21, 0.09, 0.18, 0.0], "images_cell_moment_muB": [2.0, 2.0, 2.0, 2.0, 2.0]}, {"minimum_eV": 0.0, "height_A": -0.79, "nearest_neighbours_A": {"Se": [2.68, 2.68, 2.68], "Mo": [3.06, 3.06, 3.07, 3.07, 3.07, 3.07]}}], "crosses_this_far_from_the_axis_A": 0.5, "higher_paths_tops_eV": [0.83]}, "structures": {"about": "Cartesian positions in Å, from r²SCAN+rVV10, of the guest and of 24 of the sheet's atoms about its way.", "cell": [[14.866, 8.583, 0.0], [-14.866, 8.583, 0.0], [0.0, 0.0, 17.0]], "empty": ["Mo 3.23 -0.29 0.00", "Se 4.89 -0.98 1.68", "Se 4.89 -0.98 -1.68", "Se -2.96 1.71 1.56", "Se -2.96 1.71 -1.56", "Mo -1.33 2.95 0.00", "Se -1.60 4.72 1.68", "Se -1.60 4.72 -1.68", "Mo 1.36 2.97 0.00", "Se 2.98 1.72 1.58", "Se 2.98 1.72 -1.58", "Se 1.60 4.74 1.69", "Se 1.60 4.74 -1.69", "Mo -1.89 -2.66 0.00", "Se 0.00 -3.44 1.58", "Se 0.00 -3.44 -1.58", "Mo 1.86 -2.65 0.00", "Se 3.29 -3.75 1.69", "Se 3.29 -3.75 -1.68", "Se -3.30 -3.76 1.69", "Se -3.30 -3.76 -1.69", "Se -4.89 -0.98 1.68", "Se -4.89 -0.98 -1.68", "Mo -3.22 -0.32 0.00"], "landing_from_above": ["Hf 0.00 0.00 0.87", "Mo 2.93 -0.26 -0.01", "Se 4.77 -0.89 1.61", "Se 4.79 -0.94 -1.65", "Se -2.13 1.23 1.94", "Se -2.96 1.71 -1.60", "Mo -1.24 2.67 -0.01", "Se -1.61 4.57 1.61", "Se -1.58 4.62 -1.65", "Mo 1.24 2.67 -0.01", "Se 2.13 1.23 1.94", "Se 2.95 1.70 -1.59", "Se 1.61 4.57 1.61", "Se 1.58 4.62 -1.65", "Mo -1.69 -2.40 -0.01", "Se 0.00 -2.46 1.94", "Se 0.00 -3.41 -1.59", "Mo 1.69 -2.41 -0.01", "Se 3.15 -3.68 1.61", "Se 3.21 -3.68 -1.65", "Se -3.15 -3.68 1.61", "Se -3.21 -3.68 -1.65", "Se -4.77 -0.89 1.61", "Se -4.79 -0.94 -1.65", "Mo -2.93 -0.26 -0.01"], "deepest_minimum": ["Hf -0.47 0.20 0.00", "Mo 3.22 -0.34 0.00", "Se 4.91 -1.05 1.70", "Se 4.91 -1.05 -1.70", "Se -2.52 1.43 1.58", "Se -2.53 1.44 -1.58", "Mo -1.16 3.05 0.00", "Se -1.55 4.74 1.74", "Se -1.55 4.74 -1.74", "Mo 1.26 3.00 0.00", "Se 2.80 1.64 1.62", "Se 2.80 1.64 -1.62", "Se 1.59 4.76 1.70", "Se 1.59 4.76 -1.70", "Mo -1.98 -2.35 0.00", "Se -0.05 -1.73 1.71", "Se -0.05 -1.73 -1.71", "Mo 1.89 -2.18 0.00", "Se 3.13 -3.69 1.65", "Se 3.13 -3.69 -1.65", "Se -3.21 -3.76 1.68", "Se -3.21 -3.76 -1.68", "Se -4.98 -1.11 1.74", "Se -4.97 -1.11 -1.74", "Mo -3.36 -0.49 0.00"], "top_of_the_path": ["Hf 0.00 0.00 0.81", "Mo 3.07 -0.39 0.01", "Se 4.85 -0.95 1.66", "Se 4.85 -0.98 -1.68", "Se -2.09 1.20 1.86", "Se -2.91 1.68 -1.52", "Mo -1.19 2.85 0.01", "Se -1.60 4.67 1.66", "Se -1.58 4.70 -1.68", "Mo 1.19 2.85 0.01", "Se 2.09 1.21 1.86", "Se 2.91 1.68 -1.52", "Se 1.60 4.67 1.66", "Se 1.58 4.70 -1.68", "Mo -1.87 -2.46 0.01", "Se 0.00 -2.41 1.86", "Se 0.00 -3.35 -1.52", "Mo 1.87 -2.46 0.01", "Se 3.25 -3.72 1.66", "Se 3.28 -3.71 -1.68", "Se -3.25 -3.72 1.66", "Se -3.28 -3.71 -1.68", "Se -4.85 -0.95 1.66", "Se -4.85 -0.98 -1.68", "Mo -3.06 -0.40 0.00"]}, "run_times": ["relaxation with r²SCAN+rVV10 in our DFT code (3 atoms): 7 s on 8 vCPUs (AMD EPYC).", "starting structures, relaxed by the learned potential PET-MAD-S 1.6 (74 atoms): 54 s on 4 vCPUs (AMD EPYC).", "r²SCAN+rVV10 relaxations in our DFT code, with searches for lower electronic states, 27 runs (74 to 75 atoms): 515 to 3,925 s each on 16 vCPUs (AMD EPYC, Intel Xeon).", "a search for resting places and paths, by the learned potential PET-MAD-S 1.6 (75 atoms): 247 s on 8 vCPUs (AMD EPYC).", "r²SCAN+rVV10 climbing elastic band in our DFT code, with a search for lower electronic states at its top, 2 runs (75 atoms): 1,391 to 1,932 s each on 16 vCPUs (AMD EPYC).", "single points in our DFT code, with searches for lower electronic states, by r²SCAN+rVV10, rev-vdW-DF2, RPBE, 5 runs (1 to 75 atoms): 75 to 3,726 s each on 16 vCPUs (AMD EPYC, Intel Xeon).", "HSE06+rVV10 single point in our DFT code, started from r²SCAN+rVV10's, with searches for lower electronic states, 4 runs (74 to 75 atoms): 93 to 284 s each on one H100.", "single points in our DFT code, with searches for lower electronic states, by r²SCAN+rVV10 (74 atoms): 1,506 s on 16 vCPUs (AMD EPYC).", "HSE06+rVV10 single point in our DFT code, started from r²SCAN+rVV10's, with searches for lower electronic states (1 atoms): 18 s on one H200.", "r²SCAN+rVV10 relaxation of the solid metal in our DFT code (2 atoms): 29 s on 8 vCPUs (AMD EPYC)."]}